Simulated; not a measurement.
{"formula": "Sr2Ca(BO3)2", "space_group": "C2/m", "property": "Seebeck coefficient against doping and temperature", "of": {"carriers": "holes"}, "method": {"name": "Boltzmann equation at a constant relaxation time, on HSE06's bands with spin–orbit coupling, as our own script fitted them to its levels and r²SCAN's", "program": "The DFT code and BoltzTraP2 26.3.1", "known_error": "In our only tests with gaps over 1 eV in r²SCAN, on three oxides and TiCoSb, whose gaps reach 2.2 eV, it fell short of all 14 measured coefficients, typically by a third."}, "notes": ["BoltzTraP2 interpolated the bands from 220 k-points that symmetry leaves distinct, and misses further points near the edges by about 1 meV.", "Each mass is that of one parabolic band with as many holes and the same conductivity or Seebeck coefficient.", "While one sign of carrier conducts, the coefficient depends on how the relaxation time changes with energy, and not on its length. The second set of values has scattering in proportion to the density of states, which in doped crystals missed measurements by more, nearly always falling short, and sometimes had the wrong sign.", "Doping only moves the Fermi level in the static crystal's bands, which is crude at 10²¹ per cm³. Phonon drag and polarons are left out, and whether the crystal can be so doped or so heated isn't calculated.", "The remaining notes are on the crystal's structure and ground state.", "The gap in r²SCAN is typically 20 to 30% too narrow, by our tests."], "caution": "Some of these results are doubtful; see the notes after them.", "structure": {"cell": {"a": 9.281, "b": 5.287, "c": 6.437, "beta": 119.08}, "sites": [["Sr", "4i", 0.2048, 0, 0.6831], ["Ca", "2a", 0, 0, 0], ["B", "4i", 0.4513, 0, 0.2524], ["O", "4i", 0.2827, 0, 0.1508], ["O", "8j", 0.0387, 0.2752, 0.2984]], "relaxed_in": "r²SCAN", "starting_structure": "a calculated one, made by putting other elements into a structure from the Materials Project or the Crystallography Open Database and relaxing it with the learned potential PET-OMat"}, "values": {"net_doping_per_cm3": [1e+18, 1e+19, 1e+20, 1e+21], "seebeck_coefficient_microvolt_per_K": {"300 K": [640, 442, 244, 73], "600 K": [715, 517, 320, 138], "900 K": [764, 566, 368, 179]}, "seebeck_coefficient_with_scattering_by_density_of_states_microvolt_per_K": {"300 K": [620, 422, 226, 39], "600 K": [677, 479, 280, 85], "900 K": [714, 516, 318, 122]}, "seebeck_coefficient_by_axis_microvolt_per_K": {"best conducting": {"300 K": [642, 443, 246, 75], "600 K": [717, 519, 322, 139], "900 K": [766, 567, 370, 180]}, "second": {"300 K": [638, 440, 242, 69], "600 K": [711, 513, 316, 134], "900 K": [759, 561, 363, 174]}, "third": {"300 K": [640, 442, 246, 88], "600 K": [737, 539, 343, 170], "900 K": [800, 602, 405, 218]}}, "conductivity_over_relaxation_time_1e18_per_ohm_m_s": {"300 K": [0.015, 0.15, 1.5, 13], "600 K": [0.013, 0.13, 1.3, 11], "900 K": [0.011, 0.11, 1.1, 9.5]}, "conductivity_over_relaxation_time_by_axis_1e18_per_ohm_m_s": {"best conducting": {"300 K": [0.026, 0.26, 2.5, 22], "600 K": [0.022, 0.22, 2.2, 20], "900 K": [0.019, 0.19, 1.8, 17]}, "second": {"300 K": [0.018, 0.18, 1.8, 15], "600 K": [0.015, 0.15, 1.5, 13], "900 K": [0.012, 0.12, 1.2, 11]}, "third": {"300 K": [0.00099, 0.0099, 0.097, 0.88], "600 K": [0.00092, 0.0092, 0.092, 0.9], "900 K": [0.00088, 0.0088, 0.087, 0.85]}}, "fermi_level_below_the_valence_band_top_eV": {"300 K": [-0.14, -0.08, -0.01, 0.1], "600 K": [-0.32, -0.2, -0.08, 0.08], "900 K": [-0.53, -0.35, -0.17, 0.03]}, "conductivity_mass_in_electron_masses": {"300 K": [1.9, 1.9, 1.9, 2.2], "600 K": [2.2, 2.2, 2.2, 2.5], "900 K": [2.6, 2.6, 2.7, 3.0]}, "seebeck_mass_in_electron_masses": {"300 K": [3.1, 3.1, 3.0, 2.5], "600 K": [2.8, 2.8, 2.8, 2.7], "900 K": [2.7, 2.7, 2.7, 2.7]}, "highest_power_factor_over_relaxation_time_1e10_W_per_m_K2_s": {"300 K": 10, "600 K": 22, "900 K": 30}, "doping_at_that_power_factor_per_cm3": {"300 K": 2e+20, "600 K": 7e+20, "900 K": 1e+21}, "seebeck_coefficient_at_that_power_factor_microvolt_per_K": {"300 K": 171, "600 K": 159, "900 K": 179}, "gap_of_these_bands_eV": 5.69}, "ground_state": {"method": "r²SCAN", "program": "dft", "energy_above_hull_meV_per_atom": 4, "magnetic_order": "none"}, "notes_on_the_results": {"notes": ["The bands are r²SCAN's, corrected by a fit to HSE06's own levels at 60 k-points. Near the edges the fit misses a point that is left out of it by about 2 meV, on average.", "The bands have a gap of 5.69 eV, against a gap of 4.59 eV in r²SCAN with spin–orbit coupling.", "Within 0.3 eV of their top, the valence bands have maxima at Γ (one valley) and at a point near k = (0.19, 0, 0.18) (2 valleys, 0.14 eV lower). Here k is in the reciprocal axes of the conventional cell. Valleys with a barrier of under 15 meV between them count as one.", "The values without an axis are for grains of all orientations side by side. In so low a symmetry the axes are the conductivity's principal ones, which are found anew at each doping and temperature. It can conduct under 5% as well along the third as it does at best, so the coefficient there is of little use.", "The highest power factor is sought among the dopings of 10¹⁷ to 10²¹ per cm³ that give the coefficient the carriers' own sign, and leave the Fermi level within 0.5 eV of the gap. At 900 K it is still rising at one of those limits."]}, "run_times": {"this_property": ["r²SCAN+SOC single point with band energies, 5 runs (11 atoms, 72 k-points): from 8 s (bands at 13 k-points) to 18 s (bands at 113 k-points) on 16 vCPUs (AMD EPYC), summing to 61 s.", "Gaussian-process model of a hybrid's correction to the bands, 3 runs: 2 to 3 s each on 4 vCPUs (AMD EPYC), summing to 7 s.", "HSE06+SOC single point with band energies, 2 runs (11 atoms, 36 k-points, light settings): 53 s (bands at 27 k-points) and 54 s (bands at 20 k-points) on 16 vCPUs (AMD EPYC).", "BoltzTraP2, band interpolation and Boltzmann transport (11 atoms, 7 bands, 220 irreducible k-points): 9 s on 4 vCPUs (AMD EPYC).", "BoltzTraP2, band interpolation and search for valleys (11 atoms, 7 bands, 220 irreducible k-points): 4 s on 4 vCPUs (AMD EPYC).", "Together these used 46 vCPU-minutes."]}}